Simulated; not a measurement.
{"formula": "NiCuZn", "space_group": "C2/c", "property": "optical response and colour of a metal", "method": {"name": "r²SCAN", "program": "dft", "known_error": "In our tests on 21 metals, its reflectance near 633 nm missed the measured one by 4 percentage points in the median, but by 19 to 28 in copper, TiN and AuAl₂, and in an earlier test by 38 in VN."}, "notes": ["The spectrum is that of independent particles, without local fields or spin–orbit coupling. The free electrons' damping isn't calculated, but taken as 0.1 eV. The transitions between bands are smeared by 0.1 eV, and their lifetimes, which would smooth peaks and dips, are left out.", "A reflectance is a flat surface's at normal incidence, and the colour is that of its mirror reflection in daylight. They and ε are means over polarisations. The film is free-standing and has that mean ε, and the sunlight is AM1.5G. The sphere is far smaller than the wavelength, and a value for a range is a mean over photon energy.", "r²SCAN puts the filled d bands of Cu too high, so any transitions from them begin too low, in a true metal by some tenths of an eV.", "The lowest plasmon is taken as the first energy at which ε₁ rises through zero with an ε₂ under 2, or under 5 if that zero is sharp. The strongest peak of energy loss can lie far higher. Over 8 eV ε₁ often grazes zero, so the plasmon can be many eV wide, and another zero could have counted. Its energy hasn't been tested against measurement."], "values": {"unscreened_plasma_energy_of_free_electrons_eV": 6.5, "least_unscreened_plasma_energy_over_polarisations_eV": 5.47, "polarisation_of_plasmon_and_onset": "in the direction in which the crystal conducts best", "lowest_plasmon_eV": 11.29, "interband_onset_eV": null, "reflectance_percent": {"450 nm": 57, "550 nm": 59, "633 nm": 63, "650 nm": 64}, "permittivity_at_633_nm": {"ε1": -7.4, "ε2": 17}, "interband_ε2": {"0.5 eV": 39, "0.75 eV": 23, "1 eV": 26, "1.25 eV": 24, "1.5 eV": 20, "2 eV": 16, "3 eV": 10, "5 eV": 7.5}, "plasmonic_quality_−ε1/ε2_at_633_nm": 0.44, "colour_CIELAB": {"L*": 82, "a*": 2, "b*": 2, "C*": 3}, "sunlight_absorbed_by_an_opaque_piece_percent": 33, "daylight_through_a_10_nm_film_percent": 26, "width_of_hyperbolic_range_eV": 0.0, "absorption_of_a_small_sphere_in_water_um2_per_um3": {"400 to 700 nm": 19, "700 to 1350 nm": 4.5}, "mean_interband_ε2_from_800_to_2500_nm": 25}, "structure": {"cell": {"a": 4.367, "b": 7.627, "c": 4.388, "beta": 108.01}, "sites": [["Ni", "4e", 0, 0.2473, 0.25], ["Cu", "4e", 0, 0.5805, 0.25], ["Zn", "4e", 0, 0.9082, 0.25]], "relaxed_in": "r²SCAN", "starting_structure": "a calculated one from the Alexandria database"}, "ground_state": {"method": "r²SCAN", "program": "dft", "energy_above_hull_meV_per_atom": 54, "magnetic_order": "none"}, "notes_on_the_results": {"notes": ["The free electrons' plasma energy is 6.50 eV (7.0 along b, 6.9 at 34° from a and 5.5 at 52° from c). The plasmon is given for light polarised in the direction in which the crystal conducts best. With the transitions between bands, the lowest plasmon lies at 11.29 eV, where that polarisation's ε₁ rises through zero and ε₂, with the free electrons' part, is 1.9.", "For light polarised in the direction in which the crystal conducts best, the ε₂ of the transitions between bands is already over 1 at 0.3 eV, the lowest energy that is looked at, so no onset is given. A clear window, in which it stays under 1 just above the plasmon, is looked for only where the plasmon lies under 5 eV.", "At 633 nm, depending on the polarisation, the reflectance runs from 58 to 67%, a contrast of 9 points.", "The absorption of a small sphere of it in water has no strong, clear peak between 0.5 and 5 eV, but rises to 68 μm² per μm³ by 5 eV. The sphere's plasmon needs ε₁ near −3.5 and a small ε₂.", "From 4.40 eV to 4.55 eV, ε₁ is negative for one polarisation and positive for another. But to count as hyperbolic it has to be larger in size than ε₂ in both, and no such range is 0.05 eV wide. Within that stretch it comes nearest at 4.48 eV, where ε is −1.3 + 7.3i perpendicular to the bc plane and 0.15 + 8.0i along c."]}, "run_times": {"this_property": ["r²SCAN single point with independent-particle optics (6 atoms, 840 k-points, 210-point k-mesh for the optics, 85 bands, k·p interpolation between the k-points): 1.9 min on 4 vCPUs (Intel Xeon)."]}}